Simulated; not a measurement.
{"formula": "MoTe1.867O0.133", "space_group": "P6_3/mmc", "property": "random alloy", "of": {"alloy": "Mo(Te1-xOx)2", "x": 0.067}, "method": {"name": "r²SCAN+rVV10 on a special quasirandom cell of 90 atoms, at 0 K and without the entropy of mixing; the gap is HSE06's without spin–orbit coupling, self-consistent on one k-point, plus what a dense mesh adds in the end members, and with degenerate band edges averaged", "program": "The DFT code, and icet 4.0 for the arrangement", "known_error": "In our tests on 150 semiconductors to which it gave 1 to 4 eV, HSE06 missed the measured gap by 0.3 eV on average, and was up to about 1 eV too narrow in ionic ones."}, "notes": ["In our tests two codes' mixing energies differed by up to 1.3 meV per atom, which here would be 0.03 eV in the interaction parameter.", "The cell holds only 4 O atoms, so it is a rough stand-in for a random alloy.", "The distances are means over each shared site's 3 nearest atoms in the structure that is given, and leave out any bond that the cell has formed since.", "The formation energy is relative to bcc Mo, trigonal Te and O₂ molecules.", "Our list of phases has no other structure of this formula, so none was compared.", "Coordinates of k are in the reciprocal axes of the conventional cell."], "caution": "Some of these results are doubtful; see the notes after them.", "structure": {"cell": {"a": 3.48, "c": 14.368}, "sites": [["Mo", "2c", "1/3", "2/3", 0.25], [{"Te": 0.933, "O": 0.067}, "4f", "1/3", "2/3", 0.6275]], "relaxed_in": "r²SCAN+rVV10", "starting_structure": "one between the relaxed MoTe2 and MoO2, both begun in the structure of MoTe2, which is a measured one from the Crystallography Open Database"}, "values": {"band_gap_eV": 1.21, "band_gap_with_spin_orbit_eV": 1.2, "gap_type": null, "bowing_at_this_x_eV": null, "end_members_gaps_in_this_structure_eV": {"MoTe2": 1.19, "MoO2": 1.18}, "mixing_energy_meV_per_atom": 44.2, "interaction_parameter_eV_per_shared_site": 1.064, "formation_energy_eV_per_atom": -0.38, "density_g_per_cm3": 7.41, "volume_Å3_per_atom": 25.12, "volume_above_vegards_law_percent": 2.7, "mean_lengths_of_the_given_structures_bonds_Å": {"Mo–Te": 2.72, "Mo–O": 2.07}}, "ground_state": {"method": "r²SCAN+rVV10", "program": "dft", "energy_above_hull_meV_per_atom": 50}, "notes_on_the_results": {"notes": ["The cell didn't keep the structure that is given, since its atoms moved up to 0.9 Å from their sites, so its values are those of a distorted form.", "The conduction bottom has only 45% of its weight near k = (0.2, 0.2, 0), unlike an end member's, so the gap counts as neither direct nor indirect. It may be narrower in a larger cell.", "The bowing has no value, since a band edge is unlike the end members'. Taken as they stand, the gaps would give 1.17 eV.", "That figure is of the gap from Γ to near k = (0.2, 0.2, 0), which is 1.19 eV in MoTe2 and 2.63 in MoO2.", "Among measured and predicted phases the hull is of MoTe2 (P6_3/mmc) and MoO2 (P2_1/c), and lies 6 meV per atom below the end members in this structure, from which the mixing energy is taken.", "The structure is the supercell's average, in MoTe2's symmetry, and the atoms lie up to 0.92 Å from its sites. A learned potential took the relaxation's first steps, and DFT finished it."]}, "run_times": {"this_property": ["r²SCAN+rVV10 single point, 11 runs (6 atoms): from 2 s (98 k-points) to 15 s (120 k-points) on 4 vCPUs, summing to 74 s.", "r²SCAN+rVV10 relaxation, 8 runs (6 atoms): from 6 s (300 k-points, 2 steps) to 10 s (128 k-points, 9 steps) on 4 vCPUs, summing to 63 s.", "r²SCAN+rVV10 relaxation (90 atoms, 2×2×2 k-mesh, 6 steps): 3.0 min on 16 vCPUs (AMD EPYC).", "r²SCAN+rVV10 single point with band energies, 7 runs (6 atoms): from 5 s (243 k-points, bands at 14 k-points) to 13 s (243 k-points, bands at 91 k-points) on 4 vCPUs, summing to 53 s.", "r²SCAN+rVV10 single point with band energies (90 atoms, 1 k-point, bands at 5 k-points): 66 s on 16 vCPUs (AMD EPYC).", "r²SCAN+rVV10+SOC single point with band energies, 3 runs (6 atoms): from 9 s (15 k-points, bands at 4 k-points) to 23 s (98 k-points, bands at 8 k-points) on 4 vCPUs, summing to 49 s.", "The learned potential PET-MAD, first guess at the structure, which DFT may not use (6 atoms): 15 s on 4 vCPUs (AMD EPYC).", "The learned potential PET-MAD, relaxations of the shaken end members, with the choice of their supercell (90 atoms): 29 s on 4 vCPUs (Intel Xeon).", "HSE06 single point with band energies, 4 runs (6 atoms, bands at 4 k-points): from 10 s to 22 s (both of those: 15 k-points) on 16 vCPUs (AMD EPYC), summing to 63 s.", "icet and the learned potential PET-MAD, search for a special quasirandom structure, and its relaxation to start DFT from (90 atoms): 40 s on 4 vCPUs (Intel Xeon).", "HSE06 single point with unfolded bands (90 atoms, 1 k-point, bands at 3 k-points): 46 min on 32 vCPUs (AMD EPYC).", "Together these used 26 vCPU-hours.", "Of these, the runs added for a random alloy's supercell (methods run: r²SCAN+rVV10, a learned potential, HSE06, r²SCAN+rVV10+SOC) used 26 vCPU-hours.", "A calculation may also rest on runs that weren't added for it.", "Its runs, timed or not, include those on its pure end members."]}}